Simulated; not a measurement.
{"formula": "Er3Pd7P4", "space_group": "C2/m", "property": "plasma frequency and Fermi velocity", "method": {"name": "r²SCAN", "program": "Our DFT code and BoltzTraP2 26.3.1", "known_error": "In our tests on 28 metals, its plasma frequencies missed the measured ones by 13% in the median and were mostly too high, most of all in the magnets Fe and FeSn, at 1.7 and 2.6 times the measured."}, "notes": ["BoltzTraP2 interpolated the bands from 686 irreducible k-points. The sums over the Fermi surface are at 300 K, without spin–orbit coupling. The plasma frequency is Drude's, unscreened. All electrons are taken to have one mean free path λ, which isn't calculated. Correlations that make electrons heavier are left out.", "The remaining notes are on the crystal's structure and ground state.", "Er is calculated as trivalent, with its 4f electrons held in the core, so their moment and levels are left out. Its PAW file is pslibrary's, regenerated with an added f projector that was set by agreement with VASP."], "values": {"plasma_frequency_eV": 2.58, "rms_fermi_velocity_1e5_m_per_s": 2.76, "resistivity_times_mean_free_path_1e-16_ohm_m2": 22.7, "lowest_plasma_frequency_eV": 2.14, "highest_plasma_frequency_eV": 2.93, "resistivity_times_mean_free_path_along_best_axis_1e-16_ohm_m2": 18.3, "resistivity_times_mean_free_path_along_worst_axis_1e-16_ohm_m2": 36.4}, "structure": {"cell": {"a": 15.222, "b": 3.962, "c": 9.322, "beta": 125.59}, "sites": [["Er", "2a", 0, 0, 0], ["Er", "4i", 0.3199, 0, 0.3242], ["Pd", "2c", 0, 0, 0.5], ["Pd", "4i", 0.1679, 0, 0.4206], ["Pd", "4i", 0.3044, 0, 0.9696], ["Pd", "4i", 0.4902, 0, 0.7149], ["P", "4i", 0.106, 0, 0.8193], ["P", "4i", 0.3416, 0, 0.7493]], "relaxed_in": "r²SCAN", "starting_structure": "a calculated one from the Materials Project"}, "ground_state": {"method": "r²SCAN", "program": "our DFT code", "energy_above_hull_meV_per_atom": 7, "magnetic_order_without_4f_moments": "none"}, "notes_on_the_results": {"notes": ["The plasma frequency is 2.93 eV along b, 2.62 at 10° from [10−1] and 2.14 at 22° from [101], with a root mean square of 2.58. On their own k-mesh, these sums have 0.55 states per eV and atom at the Fermi level.", "The resistivity times λ is 18.3 × 10⁻¹⁶ Ω m² along b, 19.9 at 9° from c and 36.4 at 9° from the normal to the bc plane, with a harmonic mean of 22.7."]}, "run_times": {"this_property": ["Our DFT code, r²SCAN single point with band energies, 5 runs (14 atoms, 240 k-points): from 14 s (bands at 95 k-points) to 39 s (bands at 686 k-points) on 16 vCPUs (AMD EPYC), summing to 2.1 min.", "BoltzTraP2, band interpolation and Boltzmann transport, 3 runs (14 atoms, 6 bands): from 3 s (95 irreducible k-points) to 5 s (686 irreducible k-points) on 4 vCPUs (AMD EPYC), summing to 12 s.", "Together these used 34 vCPU-minutes."]}}